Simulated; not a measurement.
{"material": "amorphous Sb₃₇Ge₃₂Te₃₁", "family": "selector and phase-change alloys", "design": {"base": "Ge", "second": "Sb", "second_percent": 37, "third": "Te", "third_percent": 31, "fourth": null, "fourth_percent": 0}, "nominal_atomic_percent": {"Ge": 32.0, "Sb": 37.0, "Te": 31.0}, "method": "One cell of this glass, which learned potentials quenched from the melt and DFT then relaxed. One cell's values scatter about the glass's. The melts were cooled under a load, which was chosen to bring six trial glasses near their measured densities. So fast a quench leaves more disorder than a real glass has, and the composition may really crystallise or unmix. The cells were relaxed in r²SCAN+rVV10 at one k-point, without spin, first by VASP and then more tightly by our DFT code, which moved this cell's atoms by up to 0.15 Å. The density, the neighbours, the spectrum and HSE06's levels are our DFT code's, of the cells as it left them. The moduli, the formation energy and any dielectric constant are VASP's, of the cells as VASP had left them. A cell counts as relaxed if no force is over 0.15 eV/Å. A learned potential proposes how the ions follow a strain or a field, and directions in which it slides are pinned. That can leave one cell's modulus a fifth too high. The moduli are Voigt's averages, an upper bound. Neighbours are counted within 0.4 Å of the sum of their covalent radii but not across four-membered rings, and their means are over the atoms. The mean bond length averages each kind of bond's median. The formation energy is from the elements' crystals and molecules, whose runs had their own cutoff and k-meshes, with no correction. The electrons' responses are plain r²SCAN's. The spectrum is our DFT code's, of independent electrons on a 2×2×2 mesh, with the empty bands raised by HSE06's shift. Tauc's line is fitted where α is 100,000 to 400,000 per cm. The index is at 1550 nm, from that spectrum alone. The index leaves out the defects' absorption, below the Tauc gap or under 0.25 eV in r²SCAN. A nearly gapless cell's index can be a fifth from the others'. The gap between a cell's HSE06 levels is left out where its gap at Γ in r²SCAN+rVV10 is under 0.25 eV, as such a cell may have a lower state with spin.", "check_against_measurements": {"summary": "Against measurements on chalcogenide films and glasses, this method's mean error, and its root-mean-square error in a change, were: density 3% low and 4% (32 cases, and 1 with no value); Young's modulus 14% low and 20% (32 cases); index 7% high and 11% (18 cases); dielectric constant κ 4% high and 24% (8 cases, and 2 with no value); Tauc gap 22% low and 29% (27 cases). Over amorphous materials of all sorts, they were 1% high and 2% for 50 bond lengths, and 1% high and 13% for 53 coordination numbers. Between like materials the Tauc gap did no better than predicting no change. There were too few cases to judge dielectric constant κ. No formation energy or thermal conductivity was compared. The check didn't have our DFT code's relaxation, spectra and levels, so the errors with those are untested.", "properties": {"density": {"bar": "met", "least_change_taken_as_resolved": "10%"}, "Young's modulus": {"bar": "missed, with an error in a change of 20%, against a bar of 13% and 44% for predicting no change", "least_change_taken_as_resolved": "22%"}, "refractive index": {"bar": "missed, with an error in a change of 11%, against a bar of 3.5% and 22% for predicting no change", "least_change_taken_as_resolved": "13%"}, "mean bond length": {"bar": "missed, with an error in a change of 2.7% among films, against a bar of 2% and 22% for predicting no change", "least_change_taken_as_resolved": "4%"}, "mean coordination number": {"bar": "missed, with an error in a change of 13% (15% among films), against a bar of 10% and 69% for predicting no change", "least_change_taken_as_resolved": "17%"}}, "failed": {"Tauc gap, between like materials": "an error in a change of 29%, against a bar of 9% and 24% for predicting no change"}}, "atoms_in_the_cell": {"Ge": 31, "Sb": 36, "Te": 30}, "density_g_per_cm3": 5.766, "youngs_modulus_gpa": null, "mean_coordination": 3.113, "mean_bond_length_angstrom": 2.729, "formation_energy_ev_per_atom": 0.102, "refractive_index": 5.334, "tauc_gap_ev": 0.296, "bulk_modulus_gpa": null, "shear_modulus_gpa": null, "hse06_gap_between_levels_at_gamma_ev": null, "failures": ["It gave no response to a field. As VASP had left it, its gap in r²SCAN is under 0.25 eV, which is too narrow for a finite field."], "structure_from_the_learned_potential": {"cubic_cell_side_angstrom": 14.439, "positions_angstrom": {"Ge": [[7.577, 2.159, 14.068], [5.097, 12.88, 3.73], [6.906, 12.811, 0.276], [2.959, 9.003, 5.387], [11.048, 4.157, 6.73], [3.108, 0.942, 5.817], [6.482, 5.888, 12.937], [0.158, 0.364, 8.933], [10.73, 10.685, 2.403], [10.693, 3.954, 2.288], [12.475, 5.95, 5.8], [3.874, 9.609, 0.354], [0.227, 10.046, 9.58], [14.331, 0.675, 3.355], [5.158, 6.123, 0.571], [10.686, 1.791, 3.534], [2.709, 7.111, 11.843], [1.808, 0.871, 12.542], [9.46, 3.674, 0.122], [10.914, 7.384, 4.562], [11.952, 7.089, 0.492], [5.35, 9.783, 12.845], [13.54, 13.408, 7.107], [11.595, 12.79, 8.633], [2.003, 8.394, 13.815], [8.831, 4.394, 5.745], [0.515, 11.315, 7.489], [2.939, 4.96, 0.267], [2.403, 1.188, 8.31], [5.273, 5.443, 4.371], [0.338, 10.119, 13.371]], "Sb": [[0.556, 1.8, 1.047], [12.022, 14.241, 2.317], [4.741, 3.484, 6.068], [13.898, 7.689, 7.126], [0.917, 7.388, 9.836], [11.344, 8.209, 8.474], [6.444, 4.446, 2.114], [12.951, 3.997, 0.81], [4.157, 9.771, 9.073], [3.138, 11.916, 1.452], [2.922, 4.444, 12.045], [5.267, 7.629, 11.204], [7.723, 12.846, 2.869], [5.069, 2.378, 0.431], [9.053, 5.816, 3.463], [7.287, 2.055, 5.819], [6.785, 10.152, 7.938], [1.472, 11.499, 11.396], [2.384, 3.434, 2.446], [11.735, 1.684, 6.092], [4.535, 11.933, 11.509], [9.141, 5.797, 12.888], [0.298, 9.797, 5.283], [4.421, 13.596, 13.912], [8.017, 5.98, 7.693], [13.84, 2.957, 9.321], [12.288, 9.096, 13.033], [12.058, 10.491, 10.097], [7.763, 10.475, 13.724], [8.914, 11.419, 11.227], [7.047, 12.671, 9.402], [5.672, 4.534, 8.591], [9.507, 1.507, 8.443], [0.014, 2.39, 5.39], [5.297, 8.297, 2.145], [14.246, 13.813, 11.414]], "Te": [[6.628, 1.825, 8.894], [12.406, 8.592, 2.715], [3.454, 7.518, 7.517], [9.248, 12.819, 7.397], [0.876, 6.629, 0.83], [8.112, 1.48, 3.049], [3.156, 6.942, 3.615], [11.557, 12.312, 4.292], [14.072, 4.87, 4.07], [3.679, 0.89, 10.564], [8.444, 14.311, 13.24], [11.459, 2.482, 13.382], [8.28, 9.934, 2.946], [4.068, 1.105, 2.753], [11.202, 11.562, 0.033], [1.408, 13.349, 4.546], [3.038, 11.996, 7.625], [9.331, 7.674, 0.489], [13.063, 6.746, 11.312], [6.514, 3.442, 11.957], [10.298, 4.235, 9.25], [5.457, 13.989, 6.126], [11.108, 0.244, 10.435], [0.335, 11.779, 0.92], [0.355, 3.181, 12.078], [10.087, 9.302, 6.106], [1.876, 3.837, 8.281], [8.341, 8.909, 10.032], [6.742, 7.324, 5.424], [5.194, 10.368, 4.742]]}}, "structure_relaxed_by_dft": {"cubic_cell_side_angstrom": 14.444, "positions_angstrom": {"Ge": [[7.499, 2.061, 14.014], [5.022, 12.778, 3.781], [6.851, 12.681, 0.25], [2.918, 9.048, 5.291], [10.998, 4.252, 6.671], [3.167, 0.957, 5.872], [6.516, 5.948, 12.928], [0.214, 0.363, 9.03], [10.781, 10.631, 2.432], [10.575, 3.949, 2.288], [12.496, 6.005, 5.775], [3.796, 9.482, 0.274], [0.219, 10.121, 9.471], [14.323, 0.673, 3.417], [5.163, 6.036, 0.538], [10.559, 1.759, 3.474], [2.638, 7.083, 11.75], [1.814, 0.859, 12.679], [9.357, 3.587, 0.126], [10.961, 7.384, 4.455], [12.293, 7.098, 0.414], [5.248, 9.705, 12.764], [13.561, 13.608, 7.055], [11.647, 12.885, 8.556], [1.914, 8.302, 13.761], [8.708, 4.534, 5.753], [0.55, 11.493, 7.425], [2.988, 4.832, 0.148], [2.505, 1.18, 8.441], [5.368, 5.482, 4.392], [0.256, 10.065, 13.403]], "Sb": [[0.464, 1.871, 1.104], [12.027, 14.235, 2.348], [4.737, 3.547, 6.118], [13.966, 7.841, 6.957], [0.873, 7.449, 9.728], [11.416, 8.356, 8.301], [6.506, 4.367, 2.077], [12.839, 4.073, 0.838], [4.139, 9.785, 9.041], [3.108, 11.737, 1.44], [2.945, 4.417, 11.851], [5.22, 7.577, 11.135], [7.645, 12.696, 2.864], [5.028, 2.354, 0.495], [9.008, 5.932, 3.335], [7.24, 2.115, 5.858], [6.818, 10.124, 8.003], [1.399, 11.48, 11.431], [2.383, 3.444, 2.447], [11.618, 1.75, 6.003], [4.37, 11.895, 11.545], [9.149, 5.674, 12.849], [0.337, 10.05, 5.172], [4.33, 13.481, 13.956], [8.021, 5.954, 7.914], [13.847, 2.925, 9.432], [12.207, 9.136, 12.977], [12.024, 10.619, 10.004], [7.651, 10.321, 13.685], [8.895, 11.395, 11.305], [7.073, 12.639, 9.421], [5.624, 4.549, 8.695], [9.588, 1.527, 8.429], [14.361, 2.42, 5.441], [5.257, 8.203, 2.041], [14.255, 13.834, 11.516]], "Te": [[6.642, 1.864, 8.878], [12.544, 8.591, 2.675], [3.359, 7.595, 7.431], [9.231, 12.899, 7.413], [0.95, 6.493, 0.84], [7.959, 1.266, 3.058], [3.172, 6.905, 3.604], [11.593, 12.307, 4.334], [14.078, 4.845, 4.033], [3.76, 0.964, 10.729], [8.459, 14.229, 13.251], [11.426, 2.341, 13.502], [8.325, 9.784, 2.877], [3.867, 0.967, 2.693], [11.159, 11.606, 0.097], [1.507, 13.355, 4.525], [3.101, 12.133, 7.635], [9.603, 7.469, 0.505], [13.094, 6.767, 11.319], [6.49, 3.492, 11.947], [10.409, 4.256, 9.227], [5.516, 13.991, 6.157], [11.156, 0.308, 10.438], [0.306, 11.761, 0.937], [0.379, 3.223, 12.156], [10.056, 9.358, 5.953], [1.889, 3.873, 8.442], [8.398, 8.861, 10.023], [6.783, 7.31, 5.651], [5.195, 10.282, 4.759]]}}, "structure_as_vasp_had_left_it": {"cubic_cell_side_angstrom": 14.459, "positions_angstrom": {"Ge": [[7.539, 2.061, 14.042], [4.877, 12.778, 3.809], [6.868, 12.698, 0.26], [2.892, 9.036, 5.329], [11.011, 4.23, 6.681], [3.154, 0.959, 5.9], [6.551, 5.965, 12.93], [0.195, 0.376, 9.044], [10.772, 10.63, 2.419], [10.574, 3.955, 2.303], [12.505, 5.983, 5.779], [3.817, 9.496, 0.268], [0.207, 10.148, 9.513], [14.377, 0.641, 3.442], [5.199, 6.064, 0.534], [10.577, 1.737, 3.452], [2.664, 7.106, 11.745], [1.82, 0.872, 12.694], [9.387, 3.607, 0.117], [10.972, 7.375, 4.461], [12.351, 7.107, 0.401], [5.304, 9.715, 12.794], [13.557, 13.62, 7.07], [11.647, 12.892, 8.57], [1.934, 8.319, 13.761], [8.725, 4.514, 5.769], [0.522, 11.502, 7.451], [3.026, 4.845, 0.126], [2.484, 1.21, 8.457], [5.338, 5.472, 4.381], [0.279, 10.089, 13.404]], "Sb": [[0.473, 1.863, 1.117], [12.08, 14.234, 2.342], [4.748, 3.526, 6.124], [13.951, 7.825, 6.991], [0.879, 7.476, 9.726], [11.395, 8.345, 8.335], [6.516, 4.359, 2.074], [12.867, 4.08, 0.884], [4.144, 9.797, 9.069], [3.139, 11.777, 1.401], [2.97, 4.433, 11.837], [5.256, 7.603, 11.138], [7.541, 12.698, 2.913], [5.039, 2.346, 0.437], [8.985, 5.923, 3.378], [7.261, 2.101, 5.849], [6.813, 10.162, 7.996], [1.432, 11.517, 11.444], [2.397, 3.465, 2.435], [11.609, 1.719, 6.001], [4.447, 11.899, 11.538], [9.185, 5.683, 12.839], [0.31, 10.045, 5.204], [4.368, 13.522, 13.928], [8.017, 5.99, 7.891], [13.846, 2.946, 9.461], [12.242, 9.163, 13.001], [12.01, 10.627, 10.036], [7.714, 10.338, 13.728], [8.898, 11.431, 11.306], [7.043, 12.677, 9.437], [5.618, 4.583, 8.692], [9.606, 1.517, 8.436], [14.373, 2.381, 5.485], [5.248, 8.219, 2.073], [14.266, 13.855, 11.537]], "Te": [[6.649, 1.9, 8.848], [12.558, 8.589, 2.681], [3.363, 7.585, 7.469], [9.229, 12.934, 7.422], [0.969, 6.497, 0.82], [7.986, 1.214, 2.992], [3.132, 6.908, 3.615], [11.582, 12.304, 4.324], [14.113, 4.809, 4.06], [3.762, 0.975, 10.73], [8.501, 14.239, 13.285], [11.47, 2.373, 13.514], [8.304, 9.774, 2.836], [3.906, 1.025, 2.703], [11.179, 11.631, 0.091], [1.536, 13.32, 4.55], [3.074, 12.14, 7.652], [9.653, 7.473, 0.486], [13.099, 6.79, 11.312], [6.491, 3.498, 11.965], [10.409, 4.267, 9.234], [5.493, 13.993, 6.174], [11.178, 0.314, 10.458], [0.325, 11.76, 0.948], [0.395, 3.249, 12.182], [10.069, 9.354, 5.959], [1.872, 3.903, 8.445], [8.398, 8.892, 10.021], [6.748, 7.318, 5.632], [5.156, 10.295, 4.783]]}}, "notes_on_the_results": {"why_null": "Values of hse06_gap_between_levels_at_gamma_ev that aren't known to be sound are left out. Values of youngs_modulus_gpa, bulk_modulus_gpa and shear_modulus_gpa that aren't known to be sound are left out."}, "run_times": ["melt and quench on a learned NEP in LAMMPS, and an anneal on PET-MAD-S 1.6, 6 runs (97 to 103 atoms): 1,088 to 2,342 s each on 4 vCPUs (AMD EPYC).", "r²SCAN+rVV10 relaxation in our DFT code, 6 runs (97 to 103 atoms): 93 to 171 s each on 8 vCPUs (AMD EPYC).", "r²SCAN optical spectrum and HSE06 levels in our DFT code, 6 runs (97 to 103 atoms): 107 to 277 s each on 16 vCPUs (AMD EPYC, Intel Xeon)."]}